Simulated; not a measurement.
{"what": "the F 1s, Hf 4f, W 4f and O 1s XPS lines at a defect", "defect": "F in place of O", "place": "2.1 Å from the electrode's outer plane at interface 1", "stack": "orthorhombic Hf₀.₅Zr₀.₅O₂ between W(001) electrodes", "series": ["XPS lines: F in place of O at the interface, for orthorhombic Hf₀.₅Zr₀.₅O₂ between electrodes, by the electrode"], "model": "The clean cell has 258 atoms and an area of 133 Å², with sides of 11.4 and 11.7 Å. It repeats the electrode and the oxide with no vacuum, so it's a shorted capacitor with two interfaces, whose outer planes of metal are 18.3 Å apart. The electrode is 6 atomic planes of bcc W(001). It's strained by +3.0% and −1.2% in the plane, to fit the oxide, which has r²SCAN's lattice. The oxide has its exact formula, with no further oxygen for the electrode. Its interior is polarised across the layers, from interface 2 towards interface 1, and its planes of Hf and Zr alternate. From interface 1 to 2, its planes of 10 cations have 10, 20, 20, 20, 20, 18 and 12 O atoms before, between and after them. At interface 2 the electrode has drawn O outwards, so that the oxide's outer layers there are rebuilt and have O vacancies of their own. The learned potential PET-MAD annealed its faces from 2200 K, with springs that kept the electrode whole and the layers from mixing. r²SCAN took the lowest of 3 such stacks, tried 14 local disturbances on it (none of the last round lowered it by over 0.06 eV), and relaxed its atoms and period. It is one model, and a real interface has many structures.", "method": "XPS binding energies by ΔSCF in VASP 6.6.1, with plane waves to 420 eV and PAW potentials, in the meta-GGA r²SCAN, the meta-GGA LAK and the GGA PBEsol, each self-consistent. A binding energy is the total energy with one core electron taken from one atom, less the ground state's, with the atoms held. The valence electrons relax about the hole. The hole is spherical and has no spin, and the other core electrons are frozen, so there are no multiplets, spin–orbit splittings, satellites or widths. The structures were relaxed beforehand in our DFT code's r²SCAN. The runs have the one k-point (¼, ¼, 0), 0.2 eV of Gaussian smearing and no spin. The electron goes to the Fermi level, so the cell stays neutral. The hole's periodic images are removed by this study's own model of a Gaussian charge between grounded plates, with the oxide's calculated optical permittivity. The metal's electrons screen the hole, partly on its own atom, whose gain is counted in the bands within about 1 eV of the Fermi level. Holes are made only in the metal and within about 5.5 Å of it, since in so small a cell a further one and its images can pull the oxide's conduction band down to the Fermi level. The defect has the lowest form that a search found near its site, from starts that were built by rule or proposed by learned potentials. It's named as it was built, and its bonds show what it became. Only a few of the added and near atoms have a hole. Most near ones were picked for a bond to an added atom or for the largest change of their potential in our DFT code, so they aren't typical. The Fermi level sets its charge. Its own images are removed by that model too, with the static permittivity and a charge that is fitted to the far atoms' levels. The PAW files are F, Hf_sv_GW, O, W_sv_GW and Zr_sv. Where mixing didn't settle, a run went on by direct minimisation, and any error from FEXCP is that first try's.", "known_errors": "Against measurements, this study's HSE06 values (r²SCAN's at metals) were off on average by 0.32 eV (28.4%) in 55 shifts of atoms at interfaces or defects (with the right sign in 50 of the 51 of 0.3 eV or more), 0.33 eV (12.1%) in 16 shifts between layers (with the right sign in 16 of the 16 of 0.3 eV or more) and 0.42 eV (42% of a typical shift of 1 eV) in 38 lines counted from another element's or from a metal's Fermi level. Our marks are 25% with nine right signs in ten for each of the first two groups, and 0.5 eV for the third. By those, the first misses. Without GeO₂'s values, whose miss led us to change Ge's PAW file, the first group was 0.29 eV (26.6%) off, and the first misses. 49 more measured values have no calculated one. A measured peak's assignment to a bonding is itself often inferred, and some were measured on another shell, as Ga's and Ge's 3d. Of the shifts in the first two groups, W's 3 were 0.08 eV (22%) off, too small; O's 12 were 0.50 eV (32.1%) off. As a test of the frozen core, HSE06's shifts between gas molecules were set against all-electron ΔSCF in PySCF: F 1s was, on average over 9 shifts, 0.05 eV (3%) off, mostly too large; Hf 4f was, on average over 3 shifts, 0.29 eV (21%) too large; W 4f was, in one shift, 0.20 eV (5%) too large; O 1s was, on average over 15 shifts, 0.02 eV (1%) off. The oxide's binding energies include this model's interface dipole, and are probably too high: against 18 measurements, such stacks' barriers for electrons in our DFT code's HSE06 were 0.8 eV off on average (25%) with oxidised interfaces and 1.3 eV (42%) with stoichiometric ones, mostly too low. In r²SCAN, in two stacks on Ru, a 4 × 4 mesh of k-points lowered the metal's line by 0.12 to 0.13 eV, which can be most of a metal atom's shift, and six of the oxide's by up to 0.06 eV (6% of a shift of 1 eV). In four stacks, twice the area moved eight of the oxide's lines by −0.07 to +0.12 eV. It raised most those whose hole draws part of an electron into the oxide, as happens where the barrier is low. ", "notes": ["No value is given where the hole and its periodic images pull an empty level of the oxide down to the Fermi level, and so draw electrons from the metal, which sudden photoemission need not do. That is so in r²SCAN, LAK and PBEsol for Hf211 in the clean stack and Hf216 in the clean stack.", "A hole within 3.5 Å of the metal can take much of an electron from it. Its value is then that of this well-screened state, which lies up to about 1 eV under the poorly screened one, may hold only part of the line's intensity, and doesn't count in a mean line. That is so in r²SCAN, LAK and PBEsol for Hf92 in the clean stack and Hf92 with the defect."], "conventions": "A shift is positive where the binding energy is higher, and counts from a layer's mean line in the clean stack: Hf 4f and O 1s from that of the orthorhombic Hf₀.₅Zr₀.₅O₂ and W 4f from that of the electrode. A mean line is that of the layer's regular inner atoms, with their mean initial state and the mean screening of up to three of them. In the oxide they are those 3 to 5.5 Å from the metal, which screens them more than it would a thick film, and so unevenly that this zero is uncertain by a few tenths of an eV. A shift's initial-state part is that of the core's Kohn–Sham level in the ground state, and its final-state part is the rest, which comes from how the hole is screened. Each binding energy is calculated as a difference from the same line in a gas, and put on an absolute scale by the measured F 1s at 694.23 eV in HF (as given in Huang, J. Chem. Theory Comput., 20, 7990, 2024), W 4f₇/₂ at 37.92 eV in W(CO)₆ (as given in Chen, Lawrence Berkeley Laboratory preprint LBL-11443, 1980) and O 1s at 539.9 eV in H₂O (as given in Huang, J. Chem. Theory Comput., 20, 7990, 2024). A shift uses no measured value. Bader charges are our DFT code's, in r²SCAN, without the hole. Atoms keep their numbers in the clean stack. A depth counts from the plane that divides two layers, which an interface's own atoms can lie on either side of. Added atoms follow the last. A change is an atom's binding energy with the defect, less its own in the clean stack. Places in Å count from the defect's centre, with z across the layers.", "mean_lines_of_the_clean_stack": [{"line": "W 4f", "layer": "electrode", "inner_atoms": 26, "of_which_a_hole_counts_in_the_mean": 1, "shift_eV": "the zero", "W 4f₇/₂ binding energy from the Fermi level, eV": {"r²SCAN": 30.96, "LAK": 31.01, "PBEsol": 31.04}, "standard_deviation_of_their_initial_state_shifts_in_PBEsol_eV": 0.03}, {"line": "Hf 4f", "layer": "orthorhombic Hf₀.₅Zr₀.₅O₂", "inner_atoms": 2, "of_which_a_hole_counts_in_the_mean": 0, "shift_eV": "the zero", "standard_deviation_of_their_initial_state_shifts_in_PBEsol_eV": 0.29}, {"line": "O 1s", "layer": "orthorhombic Hf₀.₅Zr₀.₅O₂", "inner_atoms": 38, "of_which_a_hole_counts_in_the_mean": 3, "shift_eV": "the zero", "O 1s binding energy from the Fermi level, eV": {"r²SCAN": 531.12, "LAK": 531.06, "PBEsol": 531.21}, "standard_deviation_of_their_initial_state_shifts_in_PBEsol_eV": 0.35, "part of the line that is screening by the other layers, in the continuum model, eV": -0.27}], "the_same_atoms_in_the_clean_stack": [{"atom": "Hf92", "place": "2.6 Å into the orthorhombic Hf₀.₅Zr₀.₅O₂ from the electrode's outer plane at interface 1", "bonds_angstrom": {"O82": 2.068, "O103": 2.185, "O83": 2.187, "O99": 2.206, "O111": 2.214, "O114": 2.251}, "bader_charge": 2.4, "Hf 4f binding energy from the Fermi level, less that of gaseous HfF₄ from the vacuum, eV": {"r²SCAN": -8.93, "LAK": -8.84, "PBEsol": -8.81}, "its_gain_of_electrons_with_the_hole_in_r²SCAN": 0.55}, {"atom": "W75", "place": "in the electrode's outer plane at interface 1", "bonds_angstrom": {"O82": 2.031, "W63": 2.636, "W60": 2.665, "W59": 2.695, "W54": 2.736, "W49": 3.137, "W76": 3.157, "W69": 3.225, "W66": 3.399}, "bader_charge": 0.23, "W 4f shift, eV": {"r²SCAN": -0.04, "LAK": -0.04, "PBEsol": -0.04}, "parts_of_PBEsol's_shift_eV": {"initial_state": 0.13, "final_state": -0.17}, "W 4f₇/₂ binding energy from the Fermi level, eV": {"r²SCAN": 30.93, "LAK": 30.97, "PBEsol": 31.0}}, {"atom": "O83", "place": "1.6 Å into the orthorhombic Hf₀.₅Zr₀.₅O₂ from the electrode's outer plane at interface 1", "bonds_angstrom": {"W72": 2.035, "W76": 2.177, "Hf92": 2.187, "Hf91": 2.216}, "bader_charge": -1.31, "O 1s shift, eV": {"r²SCAN": -0.04, "LAK": -0.13, "PBEsol": 0.12}, "parts_of_PBEsol's_shift_eV": {"initial_state": 0.7, "final_state": -0.58}, "O 1s binding energy from the Fermi level, eV": {"r²SCAN": 531.08, "LAK": 530.93, "PBEsol": 531.33}, "its_gain_of_electrons_with_the_hole_in_r²SCAN": -0.02}], "with_the_defect": [{"place": "2.1 Å into the orthorhombic Hf₀.₅Zr₀.₅O₂ from the electrode's outer plane at interface 1", "new_bonds_angstrom": {"W75–F259": 2.2, "Hf92–F259": 2.17, "Hf93–F259": 2.24}, "atoms_with_a_hole": [{"atom": "F259", "which": "added", "place": "2.1 Å into the orthorhombic Hf₀.₅Zr₀.₅O₂ from the electrode's outer plane at interface 1", "bonds_angstrom": {"Hf92": 2.173, "W75": 2.197, "Hf93": 2.242}, "bond_angles_degrees": [91, 115, 154], "bader_charge": -0.83, "F 1s binding energy from the Fermi level, eV": {"r²SCAN": 686.25, "LAK": 686.35, "PBEsol": 686.16}, "its_gain_of_electrons_with_the_hole_in_r²SCAN": -0.01}, {"atom": "Hf92", "which": "bonded to the added F", "place": "2.6 Å into the orthorhombic Hf₀.₅Zr₀.₅O₂ from the electrode's outer plane at interface 1", "bonds_angstrom": {"O103": 2.105, "O83": 2.141, "F259": 2.173, "O99": 2.225, "O111": 2.229, "O114": 2.233, "W71": 3.739}, "bader_charge": 2.34, "Hf 4f binding energy from the Fermi level, less that of gaseous HfF₄ from the vacuum, eV": {"r²SCAN": -8.81, "LAK": -8.72, "PBEsol": -8.68}, "its_gain_of_electrons_with_the_hole_in_r²SCAN": 0.68, "change_eV": {"r²SCAN": 0.12, "LAK": 0.12, "PBEsol": 0.13}, "parts_of_PBEsol's_change_eV": {"initial_state": 0.3, "final_state": -0.17}}, {"atom": "W75", "which": "bonded to the added F", "place": "in the electrode's outer plane at interface 1", "bonds_angstrom": {"F259": 2.197, "W60": 2.596, "W63": 2.629, "W59": 2.64, "W54": 2.77, "W49": 3.085, "W76": 3.146, "W69": 3.276}, "bader_charge": -0.02, "W 4f shift, eV": {"r²SCAN": -0.16, "LAK": -0.17, "PBEsol": -0.14}, "parts_of_PBEsol's_shift_eV": {"initial_state": 0.04, "final_state": -0.18}, "W 4f₇/₂ binding energy from the Fermi level, eV": {"r²SCAN": 30.8, "LAK": 30.84, "PBEsol": 30.9}, "change_eV": {"r²SCAN": -0.12, "LAK": -0.13, "PBEsol": -0.1}, "parts_of_PBEsol's_change_eV": {"initial_state": -0.09, "final_state": -0.01}}, {"atom": "O83", "which": "3.9 Å from the defect's centre", "place": "1.6 Å into the orthorhombic Hf₀.₅Zr₀.₅O₂ from the electrode's outer plane at interface 1", "bonds_angstrom": {"W72": 2.047, "Hf92": 2.141, "W76": 2.177, "Hf91": 2.215}, "bader_charge": -1.32, "O 1s shift, eV": {"r²SCAN": 0.04, "LAK": -0.03, "PBEsol": 0.2}, "parts_of_PBEsol's_shift_eV": {"initial_state": 0.75, "final_state": -0.55}, "O 1s binding energy from the Fermi level, eV": {"r²SCAN": 531.17, "LAK": 531.02, "PBEsol": 531.41}, "its_gain_of_electrons_with_the_hole_in_r²SCAN": -0.02, "change_eV": {"r²SCAN": 0.09, "LAK": 0.09, "PBEsol": 0.08}, "parts_of_PBEsol's_change_eV": {"initial_state": 0.05, "final_state": 0.03}}], "near_atoms_angstrom": {"F259": [0.0, 0.0, 0.0], "Hf92": [-0.46, 2.05, 0.54], "W75": [0.11, 0.56, -2.12], "Hf93": [0.42, -2.16, 0.44], "O111": [-0.21, 0.81, 2.37], "O102": [1.92, -1.13, 1.58], "O81": [-1.54, -2.33, -0.2], "O99": [-2.38, 1.34, 1.41], "O112": [-0.73, -1.98, 2.27], "O114": [1.41, 2.55, 1.65], "Zr122": [-1.83, -0.39, 2.84], "Zr123": [1.71, 0.61, 2.93], "W69": [-1.62, -2.22, -2.21], "W66": [2.92, -1.36, -2.11], "O101": [-3.34, -1.17, 1.62], "O83": [-1.56, 3.57, -0.51], "W76": [-2.52, 2.28, -1.98]}, "PBEsol's initial-state changes of the near atoms' lines, with no hole, eV": {"Hf92 4f": 0.3, "W75 4f": -0.09, "Hf93 4f": 0.09, "O111 1s": 0.04, "O102 1s": 0.06, "O81 1s": 0.05, "O99 1s": 0.0, "O112 1s": 0.03, "O114 1s": 0.05, "Zr122 3d": 0.07, "Zr123 3d": 0.03, "W69 4f": 0.0, "W66 4f": -0.02, "O101 1s": 0.06, "O83 1s": 0.05, "W76 4f": 0.01}}], "agreement_of_the_functionals_on_the_changes": {"margin": 0.1, "all methods": {"on_each_atom's_sign": {"agree": 1, "disagree": 0, "too_close_to_tell": 2}, "on_each_pair's_order": {"agree": 2, "disagree": 0, "too_close_to_tell": 1}}, "LAK against r²SCAN": {"on_each_atom's_sign": {"agree": 2, "disagree": 0, "too_close_to_tell": 1}, "on_each_pair's_order": {"agree": 2, "disagree": 0, "too_close_to_tell": 1}, "mean_difference": -0.00333, "mean_absolute_difference_as_percent_of_the_mean_size": 3.0, "mean_absolute_difference_in_changes_between_atoms_as_percent_of_their_mean_size": 4.2}, "PBEsol against r²SCAN": {"on_each_atom's_sign": {"agree": 1, "disagree": 0, "too_close_to_tell": 2}, "on_each_pair's_order": {"agree": 2, "disagree": 0, "too_close_to_tell": 1}, "mean_difference": 0.00667, "mean_absolute_difference_as_percent_of_the_mean_size": 12.1, "mean_absolute_difference_in_changes_between_atoms_as_percent_of_their_mean_size": 12.5}}, "median minutes for one hole on 32 CPUs, with each functional starting from the last one's orbitals": {"PBEsol": 15.0, "r²SCAN": 10.2, "LAK": 12.4}, "run_times": ["single points of the ground state in VASP, in PBEsol, then r²SCAN, then LAK, 2 runs (258 atoms): 1,682 to 2,351 s each on 32 vCPUs (AMD EPYC).", "single points with a core hole in VASP, in PBEsol, then r²SCAN, then LAK, 13 runs (258 atoms): 1,683 to 6,327 s each on 32 vCPUs (AMD EPYC, Intel Xeon)."]}